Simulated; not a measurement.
{"formula": "MnSnTe2", "space_group": "R-3m", "property": "magnetic ground state among collinear orders", "method": {"name": "r²SCAN+rVV10", "program": "dft", "known_error": "On metals of V to Ni other than oxides and halides in our tests, it told rightly whether a magnet has a net moment or is an antiferromagnet in 82 of 96, made strong magnets' net moments 14% too large on average, and gave moments to 13 of 22 that have no magnetic order. Its competing phases and elements may have used one too. Put on one zero, their energies agreed within 0.13 meV per atom in nine of ten, but about one magnetic run in fifty ended in another state."}, "notes": ["The moments are spins alone, and a site's is that within a sphere whose radius is about 0.4 of its atom's shortest bond.", "The values with spin–orbit coupling rest on a further run, with no atom moved and the spins started along c. All the others leave it out.", "Plain r²SCAN's moments in the antiferromagnetic metals that we tested were about right where the measured ones are large, but 1 to 2 μB too high where those are about 2 μB or less. Plain r²SCAN also gives moments, small or large, to many metals that have no magnetic order."], "caution": "Some of these results are doubtful; see the notes after them.", "values": {"magnetic_order": "antiferromagnetic", "kind_of_order_is_decided_in_this_method": true, "net_moment_μB_per_formula_unit": 0.0, "site_moments_μB": {"Mn": [4.45, -4.45]}, "with_spin_orbit": {"sizes_of_spin_moments_μB": {"Mn": 4.44}}, "without_it_on_the_same_k_points": {"sizes_of_spin_moments_μB": {"Mn": 4.45}}, "list_of_orders": [{"order": "the ground state's order (spins opposed in none of the Mn–Mn pairs at 4.28 Å, none at 7.41 Å and all at 7.51 Å)", "energy_meV_per_magnetic_atom": -18.0}, {"order": "spins opposed in 2/3 of the Mn–Mn pairs at 4.28 Å, 2/3 at 7.41 Å and 1/3 at 7.51 Å", "energy_meV_per_magnetic_atom": -15.2}, {"order": "spins opposed in 2/3 of the Mn–Mn pairs at 4.28 Å, 1/3 at 7.41 Å and 2/3 at 7.51 Å", "energy_meV_per_magnetic_atom": -14.5}, {"order": "spins opposed in 2/3 of the Mn–Mn pairs at 4.28 Å, 2/3 at 7.41 Å and 2/3 at 7.51 Å", "energy_meV_per_magnetic_atom": -4.1}, {"order": "parallel spins", "energy_meV_per_magnetic_atom": 0}]}, "structure": {"cell": {"a": 4.279, "c": 21.269}, "sites": [["Mn", "3a", 0, 0, 0], ["Sn", "3b", 0, 0, 0.5], ["Te", "6c", 0, 0, 0.2588]], "relaxed_in": "r²SCAN+rVV10", "starting_structure": "a calculated one from the Alexandria database"}, "ground_state": {"method": "r²SCAN+rVV10", "program": "dft", "energy_above_hull_meV_per_atom": 54}, "notes_on_the_results": {"notes": ["By their coarse meshes of k-points, the list's energies can be several meV off.", "Spins are parallel out to 7.41 Å, and opposed in all of the Mn–Mn pairs at 7.51 Å and in none at 8.56 Å. The spins form alternating (001) layers, 7.1 Å apart.", "This is the lowest state found from five collinear starts. The list's distances and energies, per Mn, are from rougher runs with fewer k-points, on the structure relaxed from parallel spins. With the full k-points, and relaxed only where that promised a gain, this state lies 21 meV per Mn below parallel spins. Relaxing this order promised next to no gain, so its structure is the one to which the parallel start relaxed.", "By our own fit to the orders' energies, the couplings compete. So a non-collinear order, which this search leaves out, is likely to be lower."]}}